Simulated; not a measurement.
{"formula": "BaMg(CO3)2", "space_group": "R-3c", "property": "point defect", "of": {"defect": "Li on Mg's site"}, "method": {"name": "DD-RSH-CAM supercell at one k-point, with the atoms held where r²SCAN left them after a search in PBEsol, and corrected for its size", "program": "VASP 6.6.1, with our DFT code for the band gap and the permittivities, and pydefect 0.10.1 for the correction", "known_error": "Four deep acceptors' levels were 0.4 to 1.2 eV deeper than measured."}, "notes": ["Charges from +1 to −1 were calculated, in a supercell of 80 atoms whose images lie 10.0 Å apart. There, at one mean-value k-point, away from Γ, VASP relaxed eight defect structures with PBEsol, and then, with r²SCAN, the best at each charge that the defect held. A relaxation stops, often at its first step in the second functional, once it is predicted to gain under 4 meV more in the first or 8 meV in the second, and that gain is counted. One that runs out of steps may have up to 50 meV left. The size correction (after Kumagai and Oba) uses a static permittivity of 8.6 to 13.8 by axis.", "Only the nearest neighbours are listed, so longer bonds may be left out.", "In our tests on nine oxides of Zn, Cd or main-group metals, DD-RSH-CAM's gap was always wider than the measured one, by 0.7 eV on average. So this gap may be too wide, and levels may lie nearer one edge or both than is given.", "The remaining notes are on the crystal's structure and ground state.", "The gap in r²SCAN is typically 20 to 30% too narrow, by our tests."], "caution": "Some of these results are doubtful; see the notes after them.", "values": {"host_band_gap_eV": 9.07, "stable_charges": [0, -1], "further_charges_may_be_stable": true, "transition_levels": [{"charges": "0/-1", "above_valence_band_eV": 2.04, "below_conduction_band_eV": 7.03}]}, "structure": {"cell": {"a": 5.025, "c": 33.491}, "sites": [["Ba", "6a", 0, 0, 0.25], ["Mg", "6b", 0, 0, 0], ["C", "12c", 0, 0, 0.1306], ["O", "36f", 0.0418, 0.482, 0.2962]], "relaxed_in": "r²SCAN", "starting_structure": "a calculated one from the Materials Project"}, "ground_state": {"method": "r²SCAN", "program": "our DFT code", "energy_above_hull_meV_per_atom": 1, "magnetic_order": "none"}, "notes_on_the_results": {"notes": ["VASP then ran DD-RSH-CAM on three of the defect's structures and on the perfect cell, with the atoms held. Those are the states that were stable in r²SCAN or might become so, and the hybrid hasn't tested any other charge. The valence-band top is the perfect cell's highest level, moved by r²SCAN's step from its k-point to the true top, and the gap of 9.1 eV is DD-RSH-CAM's by our DFT code. DD-RSH-CAM's share of exact exchange falls from 100% at short range to 37% at long range, which is the inverse of the crystal's electronic permittivity, and is half way between at 0.3 Å.", "As the Fermi level rises through the gap, the defect's charge goes from 0 to −1. (0/−1) lies 2.04 eV above the valence-band top and 7.03 eV below the conduction-band bottom. No positive state was found to be stable in the gap (but no starting structure put a second hole into the first one's distortion).", "Counting from the valence-band top, the study from r²SCAN's energies, in HSE06's gap of 6.3 eV, has (0/−1) at 1.32 eV. That puts (0/−1) 4.96 eV below HSE06's conduction-band bottom. That study's energy at a charge of 0 isn't plain r²SCAN's, whose self-interaction tends to spread a carrier. The trapped hole's energy is taken from its orbital, as calculated in the same structure without that carrier.", "At a charge of −1, it has 6 O at 2.11 Å, where Mg had 6 O at 2.06 Å. At a charge of 0, with one unpaired electron and 71% of the atoms' spin on one O, it has 6 O at 1.98 to 2.19 Å, where Mg had 6 O at 2.06 Å.", "At a charge of 0, DD-RSH-CAM leaves a force of 3.6 eV/Å, net of any in the perfect cell, on an atom, so that state might gain up to some tenths of an eV by relaxing. With self-interaction taken out, the study in r²SCAN traps a hole 1.32 eV from the valence-band top, at a charge of 0. Methods can differ by half an eV or more on such a carrier, even on one structure.", "At a charge of +1, r²SCAN's own state would be stable. It is left out, since this method can't put a further hole's energy on the same footing as the trapped first one's, so the defect may well turn positive."]}, "run_times": {"this_property": ["Our DFT code, r²SCAN DFPT permittivity and Born charges with their ground state (20 atoms, 49 k-points, further k-points of its own for the field's response): 14 s on 16 vCPUs (AMD EPYC).", "Our DFT code, RPA@r²SCAN dielectric matrix at one q-point with its ground state (20 atoms, 4 k-points, 1,018 empty bands, 150 eV screening cutoff): 15 s on 16 vCPUs (AMD EPYC).", "Our DFT code, DD-RSH-CAM single point (20 atoms, 25 k-points): 30 s on 16 vCPUs (AMD EPYC).", "Our DFT code, r²SCAN single point (20 atoms, 49 k-points): 8 s on 4 vCPUs (AMD EPYC).", "Our DFT code, HSE06 single point (20 atoms, 25 k-points): 23 s on 16 vCPUs (AMD EPYC).", "Our DFT code, r²SCAN single point with band energies (20 atoms, 100 k-points, bands at 4 k-points): 11 s on 4 vCPUs (AMD EPYC).", "Our DFT code, r²SCAN DFPT Γ-point phonons, permittivity and Born charges with their ground state (20 atoms, 49 k-points, further k-points of its own for the field's response): 29 s on 16 vCPUs (AMD EPYC).", "pydefect, finite-size charge corrections, 13 runs: 2 to 3 s each on 4 vCPUs, summing to 28 s.", "Its runs, timed or not, include those on the perfect crystal, and the semilocal search for the defect's structures."]}}